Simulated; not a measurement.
{"formula": "U3O8", "space_group": "Cmcm", "property": "relaxed structure and formation energy", "method": {"name": "r²SCAN+U (U = 1 eV on uranium)", "program": "dft", "known_error": "On oxides and halides of Ce and uranium in our tests, it missed measured formation enthalpies by 0.04 eV per atom on average."}, "notes": ["A learned potential took the relaxation's first steps, and DFT finished it. No distortion of lower symmetry was looked for, except any that an order of spins or orbitals brings, so the crystal may be unstable against one.", "The values with spin–orbit coupling rest on a further run, with no atom moved and the spins started along c. All the others leave it out.", "The hull is built from a list of measured and predicted phases of these elements, in the same method. Most of those were relaxed by a learned potential and then loosely by DFT, which in a few left the potential's cell as it was.", "The energies of the metals with a U, and of O₂, F₂ and Cl₂, each have a shift that is fitted to measured formation enthalpies.", "A label such as U1 counts that element's sites, in the structure's order.", "The moments on uranium are the spins alone, without the orbital moment, which opposes the spin and is usually as large or larger. The real moments on uranium, and their order, may be quite different, or they may vanish.", "Uranium has no stable isotope, so this crystal is radioactive.", "Its gap is called direct or indirect in the zone of the magnetic cell, which is twice as large as the crystal's primitive cell and folds its bands.", "The formation energy isn't corrected for spin–orbit coupling.", "In our tests on UO₂, CeO₂ and CeF₃, the gap in r²SCAN+U was about 1 to 3 eV too narrow (against the measured gaps in Chen and Kaltsoyannis, J. Phys. Chem. C 126, 11426, 2022; Lukens et al., Chemical Science, 2023; and Itoh et al., Journal of Luminescence, 2009).", "With spin–orbit coupling a gap in r²SCAN+U is usually too narrow, so it needn't be nearer the real one than the gap without.", "r²SCAN+U can choose the wrong magnetic order, or give one to a crystal that really has none."], "caution": "Some of these results are doubtful; see the notes after them.", "values": {"formation_energy_eV_per_atom": -3.374, "energy_above_hull_meV_per_atom": 0, "band_gap_eV": 1.55, "gap_is_direct": true, "least_direct_gap_eV": 1.55, "density_g_per_cm3": 8.23, "volume_Å3_per_atom": 15.45, "magnetic_order": "antiferromagnetic", "kind_of_order_is_decided_in_this_method": true, "net_moment_μB_per_formula_unit": 0.0, "band_gap_with_spin_orbit_eV": 1.21, "dimensions_of_bonding": 3, "is_polar": false, "nearest_neighbours_Å": {"U–O": 1.9}, "neighbours": {"U1": "7 O at 2.08 to 2.42 Å [UO₇ pentagonal bipyramid]", "U2": "6 O (2 at 2.10, 2 at 2.11 and 2 at 2.27 Å) [UO₆ octahedron, angles 76 to 104°]", "U3": "7 O at 1.90 to 2.37 Å [UO₇ pentagonal bipyramid]", "O1 and O2": "2 U at 2.07 to 2.09 Å (180° apart)", "O3": "2 U at 1.90 and 2.27 Å (176° apart)", "O4 and O5": "3 U at 2.10 to 2.42 Å"}, "shortest_distances_of_other_pairs_Å": {"U–U": 3.66}, "lowest_mixture_of_other_formulas": [{"formula": "U13O34", "space_group": "Amm2", "share_of_atoms": 0.855, "formation_energy_eV_per_atom": -3.41, "structure_is_from": "the Materials Project"}, {"formula": "UO3", "space_group": "I4/mmm", "share_of_atoms": 0.145, "formation_energy_eV_per_atom": -3.15, "structure_is_from": "our own calculations"}], "energy_above_that_mixture_meV_per_atom": -2}, "measured": ["Measured at an unlisted temperature: a = 7.069 Å, b = 11.445 Å and c = 8.303 Å (Loopstra, Acta Crystallographica B 26, 656, 1970; COD 2107047). The relaxed volume is 1.2% larger. In the measured cell, the relaxed fractional coordinates put every atom within 0.05 Å of its measured place.", "Measured on U3O8 (Amm2): band gap 1.89 eV (film, UV-vis spectroscopy).", "Measured: density 8.38 g/cm³ (β, orthorhombic).", "Measured on U3O8 (Amm2): formation enthalpy -3572 kJ/mol (298 K).", "Measured on U3O8 (orthorhombic, Amm2): formation enthalpy -3574.8 kJ/mol (298 K).", "Measured on U3O8 (Amm2): formation enthalpy -854 kcal/mol (298 K).", "Measured: volume 15.27 Å³/atom (diffraction)."], "structure": {"cell": {"a": 7.084, "b": 11.513, "c": 8.336}, "sites": [["U", "4c", 0, 0.0113, 0.25], ["U", "4c", 0, 0.3332, 0.25], ["U", "4c", 0, 0.6509, 0.25], ["O", "4a", 0, 0, 0], ["O", "4c", 0, 0.8308, 0.25], ["O", "8f", 0, 0.3486, 0.5216], ["O", "8g", 0.1818, 0.1896, 0.25], ["O", "8g", 0.1826, 0.4779, 0.25]], "relaxed_in": "r²SCAN+U (U = 1 eV on uranium)", "before_relaxation": {"source": "a measured one from the Crystallography Open Database", "space_group": "Cmcm", "cell": {"a": 7.069, "b": 11.445, "c": 8.303}, "sites": [["U", "4c", 0, 0.011, 0.25], ["U", "4c", 0, 0.332, 0.25], ["U", "4c", 0, 0.65, 0.25], ["O", "4a", 0, 0, 0], ["O", "4c", 0, 0.835, 0.25], ["O", "8f", 0, 0.352, 0.523], ["O", "8g", 0.181, 0.188, 0.25], ["O", "8g", 0.182, 0.476, 0.25]]}}, "notes_on_the_results": {"notes": ["Through their 7 O, U1 and U3 each share edges with 3 U, and corners with 5 U. Through its 6 O, U2 shares edges with 2 U, and corners with 6 U (U–O–U 138 to 176°).", "The formation energy is relative to uranium's fitted energy and O₂'s fitted energy.", "Another structure of this formula, one from the Materials Project in space group Cmmm, lies 7 meV per atom above the crystal.", "The relaxed crystal is itself among the listed phases, and the Materials Project or the COD lists a sample in its space group.", "Occupations of the f shells' natural orbitals, out of 1 for each spin, with U = 1 eV on uranium: U1, majority 0.99, 0.27, 0.17 × 2, 0.11, 0.08, 0.06 and minority 0.19, 0.13 × 2, 0.11, 0.08, 0.05, 0.01; U2, majority 0.99, 0.28, 0.25, 0.15, 0.10, 0.08, 0.04 and minority 0.22, 0.17, 0.12, 0.09, 0.08, 0.04, 0.00; U3, 0.43, 0.22, 0.21, 0.17, 0.12, 0.08, 0.03 in both spins. These 5f orbitals are found without spin–orbit coupling, which would mix them, so the real states are combinations of them.", "The electrons with a U may settle in several states, and this is the lowest that a search found in this cell.", "Its band edges weren't searched for again with spin–orbit coupling, so its gap with that may be too wide."]}, "run_times": {"relaxation_and_ground_state": ["r²SCAN+U single point, 14 runs: from 36 s (22 atoms, 36 k-points, light settings) to 89 s (22 atoms, 36 k-points, spin-polarised, light settings) on 4 vCPUs (AMD EPYC), summing to 15 min.", "r²SCAN+U single point, 18 runs: from 42 s (22 atoms, 36 k-points, light settings) to 2.4 min (44 atoms, 64 k-points, spin-polarised) on 16 vCPUs (AMD EPYC), summing to 20 min.", "r²SCAN+U search for the lowest filling of the orbitals, 2 runs (spin-polarised, light settings): 45 s (44 atoms, 4 k-points) and 1.8 min (22 atoms, 8 k-points) on 4 vCPUs (AMD EPYC).", "r²SCAN+U relaxation (22 atoms, 36 k-points, spin-polarised, 11 steps): 2.1 min on 16 vCPUs (AMD EPYC).", "r²SCAN+U single point with band energies, 3 runs (44 atoms, spin-polarised): from 60 s (12 k-points, bands at 14 k-points) to 6.1 min (64 k-points, bands at 60 k-points) on 16 vCPUs (AMD EPYC), summing to 11 min.", "r²SCAN+U+SOC single point with band energies (44 atoms, 12 k-points, bands at 14 k-points): 7.1 min on 32 vCPUs (AMD EPYC).", "Together these used 14 vCPU-hours."]}}